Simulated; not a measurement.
{"formula": "Na3OCl", "space_group": "Pm-3m", "property": "point defect", "of": {"defect": "Ca on Na's site"}, "method": {"name": "HSE06 supercell at one k-point, with the atoms held where r²SCAN left them after a search in PBEsol, and corrected for its size", "program": "VASP 6.6.1, with our DFT code for the band gap and the permittivities, and pydefect 0.10.1 for the correction"}, "notes": ["Charges from +1 to −1 were calculated, in a supercell of 50 atoms whose images lie 10.0 Å apart. There, at one mean-value k-point, away from Γ, VASP relaxed nine defect structures with PBEsol, and then, with r²SCAN, the best at each charge that the defect held. A relaxation stops, often at its first step in the second functional, once it is predicted to gain under 4 meV more in the first or 8 meV in the second, and that gain is counted. One that runs out of steps may have up to 50 meV left. The size correction (after Kumagai and Oba) uses a static permittivity of 14.5.", "Only the nearest neighbours are listed, so longer bonds may be left out.", "The remaining notes are on the crystal's structure and ground state.", "The gap in r²SCAN is typically 20 to 30% too narrow, by our tests."], "caution": "Some of these results are doubtful; see the notes after them.", "values": {"host_band_gap_eV": 3.58, "stable_charges": [1, 0], "further_charges_may_be_stable": true, "transition_levels": [{"charges": "+1/0", "above_valence_band_eV": 3.56, "below_conduction_band_eV": 0.03, "kind": "shallow donor"}]}, "structure": {"cell": {"a": 4.466}, "sites": [["Na", "3c", 0, 0.5, 0.5], ["O", "1b", 0.5, 0.5, 0.5], ["Cl", "1a", 0, 0, 0]], "relaxed_in": "r²SCAN", "starting_structure": "a measured one from the Crystallography Open Database"}, "ground_state": {"method": "r²SCAN", "program": "our DFT code", "energy_above_hull_meV_per_atom": 7, "magnetic_order": "none"}, "notes_on_the_results": {"notes": ["VASP then ran HSE06 on two of the defect's structures and on the perfect cell, with the atoms held. Those are the states that were stable in r²SCAN or might become so, and the hybrid hasn't tested any other charge. The valence-band top is the perfect cell's highest level, moved by r²SCAN's step from its k-point to the true top, and the gap of 3.6 eV is HSE06's by our DFT code.", "As the Fermi level rises through the gap, the defect's charge goes from +1 to 0. (+1/0) is shallow: no deeper state of its electron was found, and a hydrogen-like model with a calculated band mass of 0.39 free-electron masses binds it by roughly 0.025 eV. No negative state was found to be stable in the gap.", "Counting from the valence-band top, the study from r²SCAN's energies, in the same gap, has (+1/0) shallow, about 0.025 eV from the conduction-band bottom by a hydrogen-like model.", "At a charge of +1, it has 2 O at 2.22 Å and 4 Cl at 2.97 Å, where Na had 2 O at 2.23 Å and 3 Cl at 3.16 Å.", "In HSE06 some of the charge is in a band at a charge of 0, so that state is left out.", "At a charge of −1 the extra electrons spread widely from each of the search's usual starting structures that settled in PBEsol, whose conduction band lies too low. So three distorted starting structures were relaxed again at a k-point where that band lies 0.96 eV higher. None gave a settled structure with those electrons localised in the gap. A DX centre isn't ruled out.", "These further numbers aren't settled. A state at a charge of 0 isn't counted, since some of the charge is in a band. If it is counted, then by HSE06's own states, at +1 and 0, (+1/0) lies 0.26 eV inside the conduction band. The energy of so spread an electron depends on the cell. At its one k-point, the perfect crystal's lowest empty level lies 0.66 eV above the conduction-band bottom, and the electron gains up to 0.15 eV by exchange with itself.", "A shallow level's depth isn't the hybrid's own, since the model takes its mass and permittivity from the study in r²SCAN. HSE06 often makes so wide a gap too narrow, by a few tenths of an eV or, in the widest, by over 2 eV, so levels may lie further from one edge or both than is given, and one just inside the true gap may be missed.", "Another form of this crystal is 3 meV per atom lower, so this one may be unstable to a distortion that this supercell can't hold."], "on_the_method": {"known_error": "Twenty donors' levels were 0.13 eV from measured ones on average, but the eight deeper than 0.1 eV were 0.3 off and the worst 1.2."}}, "run_times": {"this_property": ["Our DFT code, r²SCAN single point, 2 runs (5 atoms): 3 s (500 k-points) and 4 s (5×5×5 k-mesh) on 4 vCPUs (Intel Xeon).", "Our DFT code, HSE06 single point with band energies (5 atoms, 5×5×5 k-mesh, bands at 2 k-points): 6 s on 16 vCPUs (AMD EPYC).", "Our DFT code, r²SCAN single point with band energies (5 atoms, 256 k-points, bands at 4 k-points): 5 s on 4 vCPUs (Intel Xeon).", "Our DFT code, r²SCAN DFPT Γ-point phonons, permittivity and Born charges with their ground state (5 atoms, 256 k-points, further k-points of its own for the field's response): 31 s on 4 vCPUs (AMD EPYC).", "pydefect, finite-size charge corrections, 9 runs: 2 s each on 4 vCPUs (AMD EPYC), summing to 18 s.", "Its runs, timed or not, include those on the perfect crystal, and the semilocal search for the defect's structures."]}}